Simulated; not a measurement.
{"formula": "In15Bi4Sb", "space_group": "P4/mmm", "property": "electric field gradients and quadrupole couplings", "method": {"name": "r²SCAN+rVV10", "program": "dft", "known_error": "In our tests on 74 crystals, 83 quadrupole couplings of various elements lay typically 10% from the measured ones, and within 25% four times in five, though small ones can be far off."}, "notes": ["Spin–orbit coupling is left out, which can move the gradients at and beside In, Bi and Sb. In our tests it moved some heavy elements' by next to nothing, and Bi's in Bi₂Se₃ by over half."], "caution": "Some of these results are doubtful; see the notes after them.", "values": {"sites": null}, "structure": {"cell": {"a": 4.657, "c": 25.312}, "sites": [["In", "1a", 0, 0, 0], ["In", "2e", 0, 0.5, 0.5], ["In", "2g", 0, 0, 0.1977], ["In", "2g", 0, 0, 0.3991], ["In", "4i", 0, 0.5, 0.0968], ["In", "4i", 0, 0.5, 0.2987], ["Bi", "2h", 0.5, 0.5, 0.1983], ["Bi", "2h", 0.5, 0.5, 0.3994], ["Sb", "1c", 0.5, 0.5, 0]], "relaxed_in": "r²SCAN+rVV10", "starting_structure": "a calculated one from the Alexandria database"}, "ground_state": {"method": "r²SCAN+rVV10", "program": "dft", "energy_above_hull_meV_per_atom": 77, "magnetic_order": "none"}, "notes_on_the_results": {"notes": ["The gradients are for atoms at rest. Vzz is the tensor's principal value of largest size, in 10²¹ V/m², and η its asymmetry. C_Q is the size of eQVzz/h, for ²⁰⁹Bi, which has spin 9/2 and Q = −422 mb (arXiv:2503.19488). A site's number counts its element's sites in the structure's order. None is given as a value, since a gradient at Bi didn't settle.", "At Bi1, Vzz = +3.06 along c and η = 0, so ²⁰⁹Bi has C_Q = 31.2 MHz and its highest NQR line at 5.21 MHz.", "The gradient at Bi2 didn't settle, since its Vzz of about +3.09 changes by 0.80 on a coarser mesh of k-points.", "By Löwdin's projections, Bi1's p orbital along the axis of Vzz holds 1.00 electrons, and the two across it 1.01 each on average. These counts move charge from anions to cations, so they compare only between sites with like neighbours, and to about 0.03 electron. In our tests an imbalance of under 0.2 electron followed the gradient poorly.", "Vzz at other sites: In1 +1.62, In2 +2.59, In3 +5.42, In4 +5.28, In5 +2.29, In6 +2.39, Sb +1.91. Vzz at Sb is unsure, since it changes much with the k-points.", "At another element's site that isn't called unsure, a coarser mesh of k-points may change the gradient by up to a quarter, or by 0.04 × 10²¹ V/m² where it is small.", "The remaining notes are on the crystal's structure and ground state.", "Started from a learned potential's guess instead, DFT relaxes the crystal into another form, with space group P4/mmm and 27.34 Å³ per atom, which is 6 meV per atom lower, and which the energy above the hull doesn't count."]}, "run_times": {"this_property": ["r²SCAN+rVV10 single point with electric field gradients, 2 runs (20 atoms, 800 eV cutoff): 77 s (162 k-points) and 2.9 min (392 k-points) on 16 vCPUs (Intel Xeon).", "r²SCAN+rVV10 single point (20 atoms, 392 k-points): 69 s on 16 vCPUs (Intel Xeon).", "Together these used 85 vCPU-minutes."]}}